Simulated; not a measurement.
{"material": "amorphous SiO₂/largely crystalline HfO₂ with an oxide layer of 75% V and 25% Ge", "family": "dipole layers between amorphous silica and largely crystalline hafnia", "design": {"dopant": "Ge", "codopant": "V", "share": 75}, "added_cations_1e14_per_cm2": {"Ge": 1.81, "V": 5.44}, "method": "Learned potentials made this structure. NEP89 quenched the two films, and PET-MAD relaxed them, and then, with every mass set to 25 u, melted the middle of the stack at 5000 K, held it at 3200 K for 4.5 ps, cooled it to 1400 K in 9 ps and then to 100 K, and relaxed it. r²SCAN at 500 eV (PAW, Γ point, dipole correction) then relaxed it for up to 12 steps, towards 0.12 eV/Å. Atoms tagged 0 stayed where the potentials put them, and those tagged 2 moved as one body. The undoped stacks' and crystalline oxides' values were calculated beforehand in the DFT code, with the same PAW files. A threshold shift is the vacuum step of a blank, which is the same stack with a layer of HfO₂, less this stack's.", "check_against_measurements": "This method missed its check: for six elements, differences between mean shifts were 0.32 V off, where 0.25 was allowed and predicting no change gives 0.44. That supports a large change's direction, and not its size. The other quantities are unchecked. No measured shift was compared for Ge. No measured shift was compared for V.", "limits": "There is no silicon channel, gate metal or fixed charge, and the layer was put at the interface by hand. The potentials have no explicit long-range electrostatics. PET-MAD's energies favour large dipoles more than r²SCAN's do, so it probably exaggerates differences between layers. The slab's free faces can set its gap. The melt's height is fixed by an assumed volume for each oxide, which the added thickness mostly repeats.", "note": "This is one small glass. Its step scatters from glass to glass by 0.6 to 1.2 V, depending on the layer, so only the mean of many is a prediction. A state's shares are as the DFT code divides it among the atoms, and another division would give other shares.", "zero_of_the_shifts": "The blank only adds HfO₂ to HfO₂, which should shift nothing, yet its vacuum step lies 0.26 ± 0.05 V from that of the stack with no layer, for an unknown cause. So the zero of these shifts is unsure by about that much, and those from the blank were mostly more negative than the measured ones.", "threshold_shift_of_all_cells_V": {"mean": -0.283, "standard_error": 0.065, "cells": 126, "mean_from_the_stack_with_no_layer": -0.012}, "r2SCAN": {"vacuum_step_hafnia_less_silica_eV": 0.276, "slab_gap_eV": 1.384, "highest_filled_state_shares": {"O": 0.96, "Si": 0.0, "Hf": 0.04, "V": 0.0, "Ge": 0.0}, "lowest_empty_state_shares": {"O": 0.24, "Si": 0.0, "Hf": 0.02, "V": 0.75, "Ge": 0.0}, "threshold_shift_V": -1.05, "largest_force_left_eV_per_angstrom": 0.081, "dopants": {"Ge": {"effective_coordination_number": 4.36, "oxygen_bond_angstrom": 1.789, "share_of_its_oxygens_on_Si": 0.22, "share_of_its_oxygens_on_Hf": 0.67}, "V": {"effective_coordination_number": 3.93, "oxygen_bond_angstrom": 1.715, "share_of_its_oxygens_on_Si": 0.09, "share_of_its_oxygens_on_Hf": 0.74}}, "Si_O_Si_bridges": 44, "oxygens_on_one_Si": 8, "O_O_bonds": 0}, "structure_from_the_learned_potentials": {"cell_angstrom": [10.5, 10.5, 30.0], "elements": "O O O O O O Si O O O O Si O Si O O O O O O Si Si O O O Si O O Si Si O O Si O O O Si Si O O O Si O Si O Si O O O O O Si Si Si O O Si Si O Si O Si O Si O O O Si O O O Si O O O Hf O O O Hf Hf Hf O O O Hf Hf O O O O O O O O O O O Hf O O Hf O Hf O Hf O O Hf Hf O O Hf O O Hf Hf Hf O O O O O Hf Hf Hf O O O O O O Hf O O O Hf Hf O O Hf Hf O O O O V O O V V O O V Ge O O Ge O O V O O O O O O V O O O", "tags": "100011010110110101000100011010111101001101001011100110001101101100100010121122221211212212122221111112212112212121122112222121111212211211122212111111111111111111111111111", "positions_angstrom": [[0.334, 5.449, 13.0], [0.661, 9.747, 8.293], [6.392, 0.08, 6.028], [7.056, 6.276, 7.918], [9.422, 1.316, 12.038], [6.601, 4.357, 9.755], [3.548, 4.322, 8.54], [1.331, 0.287, 12.74], [1.014, 5.761, 5.67], [1.852, 9.162, 10.745], [6.19, 8.322, 13.076], [2.032, 4.522, 5.969], [4.473, 6.774, 11.827], [6.838, 9.318, 10.031], [0.21, 8.219, 6.175], [8.728, 2.144, 9.609], [8.786, 9.761, 7.018], [3.622, 5.439, 9.696], [6.623, 9.384, 8.442], [3.448, 2.837, 9.187], [7.683, 5.137, 8.849], [4.927, 8.311, 12.073], [4.848, 4.446, 7.571], [6.923, 8.059, 6.093], [3.56, 4.6, 5.317], [10.294, 6.137, 9.649], [4.808, 4.05, 11.579], [0.083, 6.417, 8.082], [1.58, 10.217, 9.548], [8.781, 2.547, 8.042], [9.599, 9.3, 12.345], [2.57, 5.061, 12.094], [2.078, 9.322, 12.349], [3.682, 9.232, 12.61], [0.452, 0.403, 5.915], [1.032, 2.917, 12.056], [10.4, 6.648, 6.471], [6.131, 1.59, 6.596], [0.638, 4.922, 10.34], [8.794, 6.914, 12.542], [1.228, 3.154, 5.52], [1.088, 4.524, 11.851], [7.602, 1.926, 7.155], [0.953, 1.858, 6.481], [10.44, 7.468, 10.551], [5.069, 4.354, 5.964], [8.752, 5.714, 9.894], [5.412, 8.918, 10.658], [9.097, 3.709, 13.12], [2.431, 1.623, 7.091], [10.278, 2.245, 7.535], [0.563, 1.4, 11.767], [8.143, 1.543, 10.988], [3.51, 1.493, 8.283], [5.62, 2.829, 5.644], [5.017, 1.381, 7.749], [6.847, 8.984, 14.406], [6.384, 3.959, 11.313], [8.871, 6.285, 5.985], [3.912, 5.37, 11.291], [0.838, 0.998, 10.233], [7.275, 6.494, 6.326], [7.99, 8.27, 10.421], [9.204, 8.03, 11.462], [2.263, 4.556, 7.581], [8.531, 4.134, 7.911], [7.34, 0.216, 10.65], [10.399, 9.663, 6.848], [6.222, 5.468, 5.572], [3.064, 0.186, 9.092], [1.444, 8.132, 13.252], [7.186, 9.444, 6.907], [7.34, 0.012, 14.024], [4.043, 10.209, 24.67], [2.211, 10.36, 19.722], [9.399, 0.33, 20.277], [9.279, 2.562, 22.669], [7.539, 7.769, 24.625], [7.545, 10.212, 24.673], [5.79, 3.81, 24.253], [5.97, 5.607, 19.769], [7.542, 1.151, 23.148], [6.957, 5.076, 12.326], [7.657, 1.236, 21.001], [4.041, 2.516, 24.62], [9.171, 3.452, 15.199], [4.045, 6.396, 23.147], [9.292, 0.032, 22.859], [3.954, 1.604, 18.765], [4.04, 4.959, 24.678], [2.373, 0.795, 16.069], [2.285, 2.556, 22.668], [0.545, 4.956, 24.683], [9.287, 7.81, 22.667], [5.794, 0.033, 22.856], [1.676, 5.229, 17.453], [4.997, 1.348, 16.451], [2.586, 5.808, 14.809], [2.228, 2.067, 20.202], [5.784, 10.321, 19.508], [0.475, 1.452, 20.963], [5.795, 9.061, 24.245], [5.788, 2.559, 22.665], [9.304, 10.251, 14.086], [7.54, 4.961, 24.682], [5.921, 1.947, 20.339], [7.295, 6.753, 21.007], [0.535, 2.514, 24.623], [9.289, 3.811, 24.257], [6.166, 8.614, 20.752], [5.794, 5.28, 22.863], [4.037, 1.359, 21.061], [7.542, 6.399, 23.153], [6.677, 4.884, 17.981], [1.677, 2.075, 18.062], [2.296, 9.058, 24.246], [0.546, 6.393, 23.15], [5.884, 9.01, 17.497], [2.308, 4.08, 20.039], [2.301, 7.805, 22.661], [7.535, 2.518, 24.626], [4.049, 7.767, 24.618], [9.294, 5.284, 22.87], [9.655, 7.98, 16.544], [4.042, 1.147, 23.145], [9.359, 7.51, 20.333], [8.067, 9.188, 20.398], [4.181, 6.084, 20.897], [0.091, 9.259, 20.733], [0.551, 7.764, 24.617], [4.256, 5.313, 18.515], [2.294, 5.278, 22.86], [9.293, 9.062, 24.251], [6.089, 3.842, 20.431], [0.58, 6.77, 21.071], [0.543, 10.205, 24.676], [1.922, 8.444, 20.697], [0.406, 0.949, 16.825], [4.032, 9.496, 17.765], [2.29, 0.03, 22.857], [0.541, 1.146, 23.15], [2.291, 3.81, 24.253], [7.445, 2.542, 15.741], [5.795, 7.808, 22.661], [9.236, 4.192, 17.051], [6.731, 2.182, 18.406], [3.041, 5.608, 19.59], [10.455, 9.71, 15.829], [4.054, 8.94, 20.712], [3.303, 1.817, 17.027], [8.249, 5.398, 17.781], [7.053, 2.539, 11.632], [3.369, 3.4, 16.344], [6.666, 1.54, 16.879], [3.944, 10.232, 19.388], [0.201, 6.769, 15.439], [8.833, 5.7, 19.322], [1.218, 6.608, 14.062], [8.204, 5.344, 14.765], [5.824, 8.626, 15.582], [8.474, 5.302, 13.141], [9.848, 1.514, 15.16], [9.747, 0.68, 18.369], [5.996, 7.654, 18.983], [9.988, 8.016, 18.458], [8.001, 6.933, 16.996], [0.746, 3.719, 15.401], [2.061, 4.594, 16.044], [8.392, 8.515, 14.83], [2.363, 7.159, 19.238], [7.286, 10.425, 17.043]]}, "structure_after_r2SCAN": {"cell_angstrom": [10.5, 10.5, 30.0], "elements": "O O O O O O Si O O O O Si O Si O O O O O O Si Si O O O Si O O Si Si O O Si O O O Si Si O O O Si O Si O Si O O O O O Si Si Si O O Si Si O Si O Si O Si O O O Si O O O Si O O O Hf O O O Hf Hf Hf O O O Hf Hf O O O O O O O O O O O Hf O O Hf O Hf O Hf O O Hf Hf O O Hf O O Hf Hf Hf O O O O O Hf Hf Hf O O O O O O Hf O O O Hf Hf O O Hf Hf O O O O V O O V V O O V Ge O O Ge O O V O O O O O O V O O O", "tags": "100011010110110101000100011010111101001101001011100110001101101100100010121122221211212212122221111112212112212121122112222121111212211211122212111111111111111111111111111", "positions_angstrom": [[0.251, 5.498, 12.932], [0.661, 9.747, 8.293], [6.392, 0.08, 6.028], [7.056, 6.276, 7.918], [9.376, 1.375, 12.013], [6.569, 4.35, 9.707], [3.548, 4.322, 8.54], [1.277, 0.344, 12.708], [1.014, 5.761, 5.67], [1.78, 9.182, 10.738], [6.104, 8.437, 12.955], [2.032, 4.522, 5.969], [4.394, 6.831, 11.781], [6.759, 9.345, 10.04], [0.21, 8.219, 6.175], [8.704, 2.136, 9.598], [8.786, 9.761, 7.018], [3.599, 5.442, 9.691], [6.623, 9.384, 8.442], [3.448, 2.837, 9.187], [7.683, 5.137, 8.849], [4.815, 8.378, 12.002], [4.848, 4.446, 7.571], [6.923, 8.059, 6.093], [3.56, 4.6, 5.317], [10.264, 6.192, 9.656], [4.792, 4.1, 11.587], [0.083, 6.417, 8.082], [1.565, 10.244, 9.546], [8.781, 2.547, 8.042], [9.486, 9.386, 12.357], [2.542, 5.076, 12.114], [1.984, 9.365, 12.344], [3.586, 9.278, 12.584], [0.452, 0.403, 5.915], [0.961, 2.97, 12.016], [10.4, 6.648, 6.471], [6.131, 1.59, 6.596], [0.652, 5.0, 10.318], [8.758, 6.989, 12.612], [1.228, 3.154, 5.52], [1.054, 4.575, 11.836], [7.602, 1.926, 7.155], [0.953, 1.858, 6.481], [10.333, 7.54, 10.542], [5.069, 4.354, 5.964], [8.737, 5.713, 9.901], [5.287, 8.983, 10.577], [8.989, 3.763, 13.212], [2.431, 1.623, 7.091], [10.278, 2.245, 7.535], [0.515, 1.448, 11.736], [8.091, 1.566, 10.977], [3.51, 1.493, 8.283], [5.62, 2.829, 5.644], [5.017, 1.381, 7.749], [6.612, 9.144, 14.322], [6.357, 4.001, 11.276], [8.871, 6.285, 5.985], [3.87, 5.4, 11.293], [0.822, 1.039, 10.206], [7.275, 6.494, 6.326], [7.87, 8.274, 10.479], [9.116, 8.088, 11.499], [2.263, 4.556, 7.581], [8.531, 4.134, 7.911], [7.268, 0.246, 10.65], [10.399, 9.663, 6.848], [6.222, 5.468, 5.572], [3.064, 0.186, 9.092], [1.326, 8.182, 13.227], [7.186, 9.444, 6.907], [7.174, 0.156, 13.954], [3.592, 10.174, 24.612], [1.778, 10.284, 19.483], [8.942, 0.295, 20.278], [8.828, 2.527, 22.61], [7.088, 7.734, 24.566], [7.094, 10.176, 24.615], [5.339, 3.775, 24.194], [5.701, 5.553, 19.6], [7.091, 1.116, 23.089], [6.97, 5.175, 12.187], [7.199, 1.2, 20.956], [3.59, 2.481, 24.562], [8.952, 3.49, 15.256], [3.594, 6.361, 23.088], [8.841, -0.003, 22.801], [3.601, 1.526, 18.676], [3.589, 4.924, 24.62], [2.099, 0.768, 16.087], [1.834, 2.521, 22.609], [0.094, 4.921, 24.624], [8.836, 7.775, 22.609], [5.343, -0.002, 22.797], [1.328, 5.255, 17.463], [4.704, 1.429, 16.367], [2.354, 5.924, 14.878], [1.81, 2.022, 20.135], [5.362, 10.277, 19.446], [0.072, 1.376, 20.906], [5.344, 9.026, 24.187], [5.337, 2.524, 22.606], [9.124, 10.331, 14.111], [7.089, 4.926, 24.624], [5.454, 1.88, 20.307], [6.852, 6.74, 21.005], [0.084, 2.479, 24.565], [8.838, 3.776, 24.199], [5.698, 8.56, 20.697], [5.343, 5.245, 22.804], [3.567, 1.319, 21.001], [7.091, 6.364, 23.094], [6.158, 4.888, 17.57], [1.312, 2.13, 18.02], [1.845, 9.023, 24.187], [0.095, 6.358, 23.092], [5.628, 8.905, 17.382], [2.021, 4.027, 20.01], [1.85, 7.77, 22.602], [7.084, 2.482, 24.567], [3.598, 7.732, 24.56], [8.843, 5.248, 22.812], [9.291, 7.974, 16.472], [3.591, 1.112, 23.087], [8.884, 7.456, 20.295], [7.614, 9.145, 20.313], [3.86, 6.076, 20.833], [-0.369, 9.19, 20.609], [0.1, 7.729, 24.559], [3.902, 5.322, 18.439], [1.843, 5.243, 22.802], [8.842, 9.027, 24.192], [5.58, 3.787, 20.251], [0.106, 6.716, 20.996], [0.092, 10.17, 24.618], [1.476, 8.402, 20.628], [0.143, 0.856, 16.947], [3.754, 9.371, 17.619], [1.839, -0.005, 22.798], [0.09, 1.111, 23.092], [1.84, 3.774, 24.194], [7.255, 2.55, 15.807], [5.344, 7.773, 22.602], [8.913, 4.543, 16.958], [6.388, 2.143, 18.397], [2.724, 5.574, 19.566], [10.196, 9.662, 15.841], [3.594, 8.911, 20.612], [3.033, 1.833, 16.973], [7.649, 5.575, 17.504], [7.021, 2.585, 11.616], [3.066, 3.443, 16.339], [6.37, 1.54, 16.866], [3.532, 10.119, 19.209], [-0.154, 6.822, 15.303], [7.906, 5.741, 19.173], [1.021, 6.68, 14.057], [7.896, 5.399, 14.745], [5.495, 8.82, 15.407], [8.383, 5.372, 13.173], [9.667, 1.546, 15.277], [9.345, 0.626, 18.373], [5.56, 7.599, 18.932], [9.548, 7.791, 18.381], [7.394, 7.229, 16.883], [0.481, 3.856, 15.352], [1.797, 4.664, 16.065], [8.122, 8.63, 14.782], [1.964, 7.095, 19.228], [6.954, 10.412, 17.014]]}, "run_times": ["melt and quench of 2 cells with the learned potential PET-MAD, 64 runs (171 atoms): 2,425 to 5,981 s each on 4 vCPUs (AMD EPYC, Intel Xeon).", "r²SCAN relaxation, 128 runs (171 atoms): 120 to 1,253 s each on 16 vCPUs (AMD EPYC, Intel Xeon).", "HSE06 single point, 4 runs (171 atoms): 640 to 1,909 s each on 16 vCPUs (AMD EPYC, Intel Xeon)."]}